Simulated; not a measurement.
{"formula": "Zn2Ta2VO8", "space_group": "C2/c", "property": "refractive index and optical absorption", "method": {"name": "r²SCAN+U by independent particles, moved to HSE06's gap, without excitons, local fields, phonons or spin–orbit coupling", "program": "dft", "known_error": "We have no test on magnets, and in our tests on 54 other crystals with direct gaps over 1.2 eV, it missed the refractive index measured below the gap by 3% on average."}, "notes": ["In a magnet one shift for all transitions is crude, and those within an ion's own shell, which colour many such crystals, are missing.", "HSE06 can hold up moments and open a false gap in a compound that is really a metal, as many with one d electron or a mixed valence are.", "The onsets share the error of HSE06's gap. In our tests on seven magnetic oxides of Ti or V, HSE06's gap was 0.9 to 2.2 eV wider than the measured one.", "Coordinates of k are in the reciprocal axes of the conventional cell.", "The remaining notes are on the crystal's structure and ground state.", "In our tests on oxides, the gap in r²SCAN with a U missed measured ones by 0.5 eV on average, and was about as often too wide as too narrow.", "r²SCAN+U can choose the wrong magnetic order, or give one to a crystal that really has none."], "values": {"refractive_index_at_long_wavelengths": 2.16, "electronic_permittivity": 4.68, "refractive_index_at_589_nm": 2.31, "refractive_index_at_589_nm_by_polarisation": {"at 33° from c": 2.28, "along b": 2.31, "at 34° from a": 2.33}, "birefringence_at_long_wavelengths": 0.009, "birefringence_at_589_nm": 0.046, "abbe_number": null, "onset_of_direct_absorption_at_1_per_μm_eV": 2.38, "onset_above_band_gap_eV": 0.05, "onset_of_direct_absorption_at_10_per_μm_eV": 2.78, "direct_absorption_at_589_nm_per_μm": 0, "efficiency_of_an_ideal_solar_cell_0.5_μm_thick_by_direct_absorption_percent": 14.3}, "structure": {"cell": {"a": 19.156, "b": 5.895, "c": 5.232, "beta": 90.27}, "sites": [["Zn", "8f", 0.2194, 0.1527, 0.2659], ["Ta", "8f", 0.1158, 0.3419, 0.7624], ["V", "4e", 0, 0.1408, 0.25], ["O", "8f", 0.0598, 0.1248, 0.907], ["O", "8f", 0.0703, 0.3859, 0.427], ["O", "8f", 0.1795, 0.3976, 0.0634], ["O", "8f", 0.1935, 0.1467, 0.6348]], "relaxed_in": "r²SCAN+U (U = 1 eV on V)", "starting_structure": "a calculated one from the Materials Project"}, "ground_state": {"method": "r²SCAN+U", "program": "dft", "energy_above_hull_meV_per_atom": 21, "magnetic_order": "antiferromagnetic"}, "notes_on_the_results": {"notes": ["Every transition is moved up by 0.81 eV, which makes the least direct gap 2.36 eV, as in HSE06. The band gap in HSE06 is 2.33 eV, and without phonons nothing is absorbed between the two.", "The transition across r²SCAN+U's least direct gap, at a point near k = (0, 0.4, 0.5), is weak: its Kane energy 2|p|²/m is 0.04 eV, as a mean over polarisations. No transition at that point up to 3.0 eV higher has a mean Kane energy of 1 eV.", "Some polarisation reaches 1 per μm at 2.36 eV, and at 2.50 eV all of them do, a spread of 0.13 eV. The first polarisation lies at 45° from a and the last at 32° from c, 77° apart.", "Up to 9 eV, the mean ε₂, smoothed by 0.1 eV, has peaks of 1.7 at 2.8 eV, 1.8 at 3.3 eV, 1.5 at 3.8 eV and 5.7 at 7.2 eV.", "The mean index rises by 0.2393 from 656 to 486 nm, for an Abbe number of 5.5, which doesn't count, since the crystal absorbs at or near those wavelengths.", "Sunlight (AM1.5G) offers 8.5 mA/cm² above the band gap of 2.33 eV, of which a film 500 nm thick on a mirror, with no reflection at its front, absorbs 7.6. With only the radiative loss of a perfect absorber with that gap, a film's efficiency would be 14.3%."]}, "run_times": {"this_property": ["HSE06 single point with band energies (26 atoms, 24 k-points, bands at 4 k-points, spin-polarised): 1.9 min on 16 vCPUs (Intel Xeon).", "r²SCAN+U single point with independent-particle optics (26 atoms, 160 k-points, 210 bands, k·p interpolation between the k-points, spin-polarised): 4.1 min on 16 vCPUs (Intel Xeon).", "r²SCAN+U single point with independent-particle optics (26 atoms, 160 k-points, 1 k-point for the optics, 66 empty bands, spin-polarised): 2.9 min on 16 vCPUs (Intel Xeon).", "Together these used 2.4 vCPU-hours."]}}